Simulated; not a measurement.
{"material": "Na(110) on V-ended V₂AlC(0001) (211 MAX structure)", "family": "metal films on conducting carbides and nitrides", "design": {"metal": "Na(110)", "substrate": "V2AlC(0001):V"}, "interface": "Na(110) on V-ended V₂AlC(0001) (211 MAX structure)", "metal_structure": "bcc", "model": "A clean film on a clean face, at 0 K. It is strained to a common cell with at least six of its atoms to a layer, and never to a smaller one or a multiple of that, even where the two lattices match, so it usually meets the face at many different sites. The work of adhesion is the work to part them, or twice the metal's surface energy if that is less. The contact angle follows from it by the Young–Dupré equation.", "method": "r²SCAN+rVV10 with PAW at 450 eV, in the DFT code. The learned potential PET-MAD searched for the face's reconstruction and the film's placing, and DFT relaxed the lowest that it found, with the ceramic's lower half held and the film's outer layers rigid. There is no dipole correction. Each material's crystal and surface energy, and an insulator's band edges, were calculated once beforehand, and aren't among this design's timed runs.", "check_against_measurements": {"summary": "The work of adhesion was compared with published wetting, mostly read at second hand (Samsonov 1980, Xiao 1996, Nicholas 1998, Frage 2002, and others). Nearly all is of liquid drops, whose works were divided by 0.78, the median ratio of the liquids' measured tensions to the calculated surface energies. Only six pairs on these crystals were scored, too few for a verdict. Changes between Ag, Cu, Co and Ni on TiN were 0.89 J/m² off, against 1.68 for predicting none. The one change of substrate was 2.7 J/m² off, against a single doubtful angle for Co on ZrN, so the least change is supported only for a change of metal. On TiN and TiC, Ag, Cu, Co and Sn came out 0.5 to 1.2 J/m² too high. Pairs that reacted in the laboratory or were disputed were left out, though some are allowed here, such as Co on TiC. The angle was not scored, and the height is unchecked. Those six are all on the rock salt structure. Two that were found later, Cu on Mo₂C and Ag on Ti₂SnC, were missed by 0.1 and 0.2 J/m². The second was calculated to wet fully, so its value is just twice silver's surface energy. The other structures are unchecked, as are films of Sb, Bi and compounds.", "properties": {"work of adhesion": {"bar": "missed, with an error in a change of 1.30 J/m² where at most 0.45 was allowed, on 4 independent changes where 8 were needed", "least_change_taken_as_resolved": "1.5 J/m²"}}}, "warnings": ["This face's ending names its highest atoms, or an ionic crystal's highest cation, which needn't make up its whole outer plane."], "work_of_adhesion_J_per_m2": 0.53, "work_to_part_J_per_m2": 1.47, "work_to_part_before_sides_relax_J_per_m2": 1.49, "work_to_part_by_PET_MAD_J_per_m2": 1.48, "given_back_as_sides_relax_J_per_m2": {"film": 0.01, "ceramic": 0.01}, "contact_angle_degrees": 0, "metal_surface_energy_J_per_m2": 0.26, "ceramic_surface_energy_mean_of_both_faces_J_per_m2": 2.72, "first_layer_above_highest_ceramic_atom_angstrom": 2.79, "first_layer_to_nearest_ceramic_atom": {"Na–Al": {"least_angstrom": 7.22, "mean_angstrom": 7.28, "film_atoms": 7, "film_atoms_near_the_least": 7, "near_means_within_angstrom": 0.35}, "Na–V": {"least_angstrom": 2.88, "mean_angstrom": 3.05, "film_atoms": 7, "film_atoms_near_the_least": 7, "near_means_within_angstrom": 0.35}, "Na–C": {"least_angstrom": 3.87, "mean_angstrom": 4.04, "film_atoms": 7, "film_atoms_near_the_least": 6, "near_means_within_angstrom": 0.35}}, "in_the_top_angstrom_of_a_cell_of_the_bare_face": "1 V", "area_angstrom2": 86.2, "film_principal_strains": [0.0158, -0.0324], "angle_as_laid_between_film_shortest_in_plane_bond_and_face_shortest_repeat_degrees": 23.4, "k_mesh": [5, 2, 1], "crystals": ["V₂AlC is indexed in P63/mmc, with a = 2.880 Å, c = 13.098 Å, as DFT relaxed it. It started from the Materials Project's entry mp-1025497, which PET-MAD relaxed first."], "structure_relaxed_by_PET_MAD": {"cell_angstrom": [[-2.88, 4.988, 0.0], [-11.52, -9.977, 0.0], [0.0, 0.0, 33.915]], "elements": ["Al", "Al", "Al", "Al", "Al", "Al", "Al", "Al", "Al", "Al", "Al", "Al", "V", "V", "V", "V", "V", "V", "V", "V", "V", "V", "V", "V", "C", "C", "C", "C", "C", "C", "C", "C", "C", "C", "C", "C", "V", "V", "V", "V", "V", "V", "V", "V", "V", "V", "V", "V", "Al", "Al", "Al", "Al", "Al", "Al", "Al", "Al", "Al", "Al", "Al", "Al", "V", "V", "V", "V", "V", "V", "V", "V", "V", "V", "V", "V", "C", "C", "C", "C", "C", "C", "C", "C", "C", "C", "C", "C", "V", "V", "V", "V", "V", "V", "V", "V", "V", "V", "V", "V", "Na", "Na", "Na", "Na", "Na", "Na", "Na", "Na", "Na", "Na", "Na", "Na", "Na", "Na", "Na", "Na", "Na", "Na", "Na", "Na", "Na", "Na", "Na", "Na", "Na", "Na", "Na", "Na"], "positions_angstrom": [[-10.079, -5.821, 5.5], [-11.519, -3.327, 5.5], [-8.639, -3.327, 5.5], [-7.199, -5.821, 5.5], [-5.759, -3.327, 5.5], [-7.199, -0.832, 5.5], [-4.319, -0.832, 5.5], [-5.759, 1.662, 5.5], [-2.879, 1.662, 5.5], [-1.439, -0.832, 5.5], [-11.519, -8.315, 5.5], [-12.959, -5.821, 5.5], [-8.64, -6.651, 7.651], [-10.08, -4.157, 7.651], [-7.2, -4.157, 7.651], [-8.64, -1.663, 7.651], [-7.2, 0.832, 7.651], [-5.76, -1.663, 7.651], [-2.88, -1.663, 7.651], [-4.32, 0.832, 7.651], [-1.44, 0.832, 7.651], [-2.88, 3.326, 7.651], [-12.96, -4.157, 7.651], [-11.52, -6.651, 7.651], [-10.08, -7.482, 8.779], [-11.52, -4.988, 8.779], [-8.64, -4.988, 8.779], [-10.08, -2.494, 8.779], [-5.76, -4.988, 8.779], [-7.2, -2.494, 8.779], [-4.32, -2.494, 8.779], [-5.76, -0.0, 8.779], [-2.88, -0.0, 8.779], [-4.32, 2.494, 8.779], [-0.0, -0.0, 8.779], [-1.44, 2.494, 8.779], [-10.08, -5.82, 9.905], [-11.52, -3.326, 9.905], [-8.64, -3.326, 9.905], [-7.2, -5.82, 9.905], [-5.76, -3.326, 9.905], [-7.2, -0.831, 9.905], [-4.32, -0.831, 9.905], [-5.76, 1.663, 9.905], [-2.88, 1.663, 9.905], [-1.44, -0.831, 9.905], [-11.52, -8.314, 9.905], [-12.96, -5.82, 9.905], [-8.642, -6.652, 12.072], [-10.08, -4.157, 12.072], [-7.2, -4.154, 12.074], [-8.638, -1.663, 12.074], [-7.202, 0.831, 12.076], [-5.761, -1.663, 12.075], [-2.882, -1.664, 12.075], [-4.322, 0.831, 12.076], [-1.443, 0.829, 12.074], [-2.882, 3.324, 12.076], [-12.962, -4.161, 12.075], [-11.524, -6.651, 12.075], [-10.089, -5.812, 14.257], [-11.516, -3.34, 14.255], [-8.639, -3.327, 14.269], [-7.191, -5.816, 14.252], [-5.762, -3.324, 14.268], [-7.197, -0.838, 14.267], [-4.324, -0.838, 14.273], [-5.758, 1.662, 14.265], [-2.882, 1.664, 14.267], [-1.437, -0.84, 14.266], [-11.523, -8.32, 14.262], [-12.962, -5.825, 14.272], [-10.08, -7.484, 15.366], [-11.523, -4.992, 15.4], [-8.643, -4.985, 15.383], [-10.077, -2.5, 15.383], [-8.632, 0.003, 15.389], [-7.211, -2.502, 15.403], [-4.324, -2.492, 15.404], [-5.754, -0.01, 15.402], [-2.89, -0.008, 15.386], [-4.313, 2.496, 15.401], [-2.879, 4.988, 15.402], [-1.436, 2.486, 15.401], [-8.64, -6.653, 16.411], [-10.085, -4.157, 16.496], [-7.199, -4.178, 16.478], [-8.655, -1.65, 16.478], [-7.179, 0.835, 16.453], [-5.787, -1.681, 16.494], [-2.877, -1.668, 16.481], [-4.32, 0.839, 16.481], [-1.462, 0.809, 16.456], [-2.86, 3.331, 16.492], [-12.958, -4.14, 16.476], [-11.506, -6.661, 16.478], [-4.189, 2.741, 19.317], [-7.367, 4.204, 19.224], [-7.855, 0.544, 19.247], [-11.192, 1.889, 19.274], [-11.558, -1.656, 19.139], [-14.825, -0.168, 19.329], [-3.676, 6.34, 19.248], [-2.388, 3.979, 22.504], [-5.672, 5.413, 22.453], [-6.098, 1.839, 22.498], [-9.389, 3.262, 22.472], [-9.812, -0.316, 22.431], [-13.086, 1.113, 22.559], [-13.481, -2.438, 22.432], [-4.243, 2.933, 25.438], [-7.534, 4.359, 25.438], [-7.946, 0.796, 25.438], [-11.237, 2.221, 25.438], [-11.649, -1.342, 25.438], [-14.94, 0.083, 25.438], [-3.832, 6.496, 25.438], [-2.392, 4.002, 28.415], [-5.683, 5.428, 28.415], [-6.094, 1.864, 28.415], [-9.386, 3.29, 28.415], [-9.797, -0.273, 28.415], [-13.089, 1.152, 28.415], [-13.5, -2.411, 28.415]]}, "structure_relaxed_by_DFT": {"cell_angstrom": [[-2.88, 4.988, 0.0], [-11.52, -9.977, 0.0], [0.0, 0.0, 33.915]], "elements": ["Al", "Al", "Al", "Al", "Al", "Al", "Al", "Al", "Al", "Al", "Al", "Al", "V", "V", "V", "V", "V", "V", "V", "V", "V", "V", "V", "V", "C", "C", "C", "C", "C", "C", "C", "C", "C", "C", "C", "C", "V", "V", "V", "V", "V", "V", "V", "V", "V", "V", "V", "V", "Al", "Al", "Al", "Al", "Al", "Al", "Al", "Al", "Al", "Al", "Al", "Al", "V", "V", "V", "V", "V", "V", "V", "V", "V", "V", "V", "V", "C", "C", "C", "C", "C", "C", "C", "C", "C", "C", "C", "C", "V", "V", "V", "V", "V", "V", "V", "V", "V", "V", "V", "V", "Na", "Na", "Na", "Na", "Na", "Na", "Na", "Na", "Na", "Na", "Na", "Na", "Na", "Na", "Na", "Na", "Na", "Na", "Na", "Na", "Na", "Na", "Na", "Na", "Na", "Na", "Na", "Na"], "positions_angstrom": [[-10.079, -5.821, 5.5], [-11.519, -3.327, 5.5], [-8.639, -3.327, 5.5], [-7.199, -5.821, 5.5], [-5.759, -3.327, 5.5], [-7.199, -0.832, 5.5], [-4.319, -0.832, 5.5], [-5.759, 1.662, 5.5], [-2.879, 1.662, 5.5], [-1.439, -0.832, 5.5], [-11.519, -8.315, 5.5], [-12.959, -5.821, 5.5], [-8.64, -6.651, 7.651], [-10.08, -4.157, 7.651], [-7.2, -4.157, 7.651], [-8.64, -1.663, 7.651], [-7.2, 0.832, 7.651], [-5.76, -1.663, 7.651], [-2.88, -1.663, 7.651], [-4.32, 0.832, 7.651], [-1.44, 0.832, 7.651], [-2.88, 3.326, 7.651], [-12.96, -4.157, 7.651], [-11.52, -6.651, 7.651], [-10.08, -7.482, 8.779], [-11.52, -4.988, 8.779], [-8.64, -4.988, 8.779], [-10.08, -2.494, 8.779], [-5.76, -4.988, 8.779], [-7.2, -2.494, 8.779], [-4.32, -2.494, 8.779], [-5.76, -0.0, 8.779], [-2.88, -0.0, 8.779], [-4.32, 2.494, 8.779], [-0.0, -0.0, 8.779], [-1.44, 2.494, 8.779], [-10.08, -5.82, 9.905], [-11.52, -3.326, 9.905], [-8.64, -3.326, 9.905], [-7.2, -5.82, 9.905], [-5.76, -3.326, 9.905], [-7.2, -0.831, 9.905], [-4.32, -0.831, 9.905], [-5.76, 1.663, 9.905], [-2.88, 1.663, 9.905], [-1.44, -0.831, 9.905], [-11.52, -8.314, 9.905], [-12.96, -5.82, 9.905], [-8.642, -6.65, 12.052], [-10.079, -4.154, 12.05], [-7.202, -4.154, 12.05], [-8.64, -1.662, 12.05], [-7.202, 0.833, 12.052], [-5.761, -1.66, 12.05], [-2.88, -1.661, 12.051], [-4.321, 0.834, 12.051], [-1.441, 0.833, 12.051], [-2.879, 3.328, 12.051], [-12.96, -4.157, 12.051], [-11.522, -6.648, 12.051], [-10.085, -5.81, 14.21], [-11.519, -3.327, 14.209], [-8.643, -3.323, 14.216], [-7.202, -5.815, 14.205], [-5.766, -3.317, 14.211], [-7.201, -0.833, 14.21], [-4.324, -0.829, 14.212], [-5.761, 1.667, 14.208], [-2.882, 1.668, 14.21], [-1.441, -0.829, 14.21], [-11.521, -8.31, 14.208], [-12.96, -5.816, 14.215], [-10.084, -7.479, 15.342], [-11.522, -4.984, 15.364], [-8.645, -4.98, 15.354], [-10.078, -2.495, 15.352], [-8.64, 0.007, 15.344], [-7.211, -2.495, 15.365], [-4.327, -2.486, 15.354], [-5.759, -0.001, 15.353], [-2.889, -0.001, 15.351], [-4.316, 2.502, 15.352], [-2.881, 4.993, 15.354], [-1.439, 2.498, 15.354], [-8.642, -6.65, 16.395], [-10.083, -4.153, 16.446], [-7.197, -4.168, 16.43], [-8.652, -1.643, 16.426], [-7.194, 0.839, 16.404], [-5.776, -1.665, 16.433], [-2.883, -1.664, 16.422], [-4.324, 0.842, 16.421], [-1.454, 0.827, 16.408], [-2.87, 3.334, 16.43], [-12.968, -4.14, 16.425], [-11.514, -6.654, 16.429], [-4.164, 2.739, 19.212], [-7.434, 4.17, 19.213], [-7.949, 0.541, 19.245], [-11.215, 1.962, 19.215], [-11.594, -1.57, 19.273], [-14.806, -0.103, 19.216], [-3.653, 6.37, 19.255], [-2.368, 3.959, 22.334], [-5.664, 5.378, 22.339], [-6.081, 1.8, 22.346], [-9.383, 3.214, 22.352], [-9.808, -0.335, 22.375], [-13.087, 1.104, 22.368], [-13.482, -2.448, 22.381], [-4.247, 2.927, 25.413], [-7.538, 4.352, 25.413], [-7.95, 0.789, 25.413], [-11.241, 2.215, 25.413], [-11.652, -1.348, 25.413], [-14.944, 0.077, 25.413], [-3.835, 6.49, 25.413], [-2.395, 3.996, 28.389], [-5.687, 5.421, 28.389], [-6.098, 1.858, 28.389], [-9.39, 3.284, 28.389], [-9.801, -0.28, 28.389], [-13.092, 1.146, 28.389], [-13.504, -2.417, 28.389]]}, "work_of_adhesion_is_capped": "The calculated work to part is larger than the metal's own work of cohesion, so the work of adhesion is the latter. The work to part is the interface's, and a margin of under about 0.1 J/m² doesn't settle which would break first.", "run_times": ["search of a film's placings with PET-MAD (124 atoms): 44 s on 16 vCPUs (Intel Xeon).", "r²SCAN+rVV10 relaxation of a slab, 5 runs (28 to 124 atoms): 27 to 496 s each on 16 vCPUs (AMD EPYC, Intel Xeon)."]}